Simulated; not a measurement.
{"formula": "Y2PdAu8", "space_group": "Immm", "property": "Bader charges", "method": {"name": "r²SCAN, with Bader's analysis of the density", "program": "our DFT code", "known_error": "In our tests on over 100 crystals, our DFT code's and VASP's mean charges of an element differed by 0.01 e in the median, and by about 0.3 e at most, in perchlorates, where our DFT code's match a calculation with all the electrons."}, "notes": ["Sites are numbered by element in the order of the structure's list, and are given only where an element's atoms differ by 0.05 e or more.", "A Bader charge is not an oxidation state: in a salt it's usually smaller, and in an alloy it also counts how the atoms share the space.", "Our own script averages the atoms' charges, and gives any maximum of the density on a bond between two like atoms of a non-metal or metalloid to those atoms.", "Electrons between the atoms, as in an electride, count as an atom's unless the density has a maximum there.", "The values leave out spin–orbit coupling."], "structure": {"cell": {"a": 4.902, "b": 6.799, "c": 12.936}, "sites": [["Y", "4i", 0, 0, 0.294], ["Pd", "2a", 0, 0, 0], ["Au", "4h", 0, 0.2179, 0.5], ["Au", "4j", 0.5, 0, 0.1626], ["Au", "8l", 0, 0.2968, 0.1284]], "relaxed_in": "r²SCAN", "starting_structure": "a calculated one from the Alexandria database"}, "values": {"mean_charges_e": {"Y": 1.87, "Pd": 0.03, "Au": -0.47}, "charges_of_unlike_sites_e": {"Au1": -0.35, "Au2": -0.46, "Au3": -0.54}, "mean_basin_volumes_Å3": {"Y": 13.8, "Pd": 16.2, "Au": 21.5}}, "ground_state": {"method": "r²SCAN", "program": "our DFT code", "energy_above_hull_meV_per_atom": 87, "magnetic_order": "none"}, "notes_on_the_results": {"notes": ["The remaining notes are on the crystal's structure and ground state.", "The crystal's relaxation began in space group C2/m with 11 atoms in the primitive cell, and ended within 0.03 Å of the higher symmetry of space group Immm."]}, "run_times": {"this_property": ["Our DFT code, r²SCAN single point with Bader charges (11 atoms, 400 k-points): 21 s on 16 vCPUs (Intel Xeon)."]}}